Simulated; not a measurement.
{"formula": "YSc2Pd4In", "space_group": "R-3m", "property": "optical response and colour of a metal", "method": {"name": "r²SCAN", "program": "dft", "known_error": "In our tests on 21 metals, its reflectance near 633 nm missed the measured one by 4 percentage points in the median, but by 19 to 28 in copper, TiN and AuAl₂, and in an earlier test by 38 in VN."}, "notes": ["The spectrum is that of independent particles, without local fields or spin–orbit coupling. The free electrons' damping isn't calculated, but taken as 0.1 eV. The transitions between bands are smeared by 0.1 eV, and their lifetimes, which would smooth peaks and dips, are left out.", "A reflectance is a flat surface's at normal incidence, and the colour is that of its mirror reflection in daylight. They and ε are means over polarisations. The film is free-standing and has that mean ε, and the sunlight is AM1.5G. The sphere is far smaller than the wavelength, and a value for a range is a mean over photon energy. The dip is the lowest clear local minimum from 390 to 750 nm, and its place is only rough.", "The lowest plasmon is taken as the first energy at which ε₁ rises through zero with an ε₂ under 2, or under 5 if that zero is sharp. The strongest peak of energy loss can lie far higher. Over 8 eV ε₁ often grazes zero, so the plasmon can be many eV wide, and another zero could have counted. Its energy hasn't been tested against measurement."], "structure": {"cell": {"a": 4.714, "c": 23.155}, "sites": [["Y", "3a", 0, 0, 0], ["Sc", "6c", 0, 0, 0.244], ["Pd", "6c", 0, 0, 0.1237], ["Pd", "6c", 0, 0, 0.3776], ["In", "3b", 0, 0, 0.5]], "relaxed_in": "r²SCAN", "starting_structure": "a calculated one from the Alexandria database"}, "values": {"unscreened_plasma_energy_of_free_electrons_eV": 4.2, "least_unscreened_plasma_energy_over_polarisations_eV": 4.05, "polarisation_of_plasmon_and_onset": "none, as they are those of the mean ε", "lowest_plasmon_eV": 11.62, "interband_onset_eV": null, "reflectance_percent": {"450 nm": 30, "550 nm": 41, "633 nm": 51, "650 nm": 54}, "permittivity_at_633_nm": {"ε1": -3.8, "ε2": 7.9}, "dip_in_reflectance": {"wavelength_nm": 430, "reflectance_percent": 28}, "interband_ε2": {"0.5 eV": 89, "0.75 eV": 45, "1 eV": 27, "1.25 eV": 16, "1.5 eV": 12, "2 eV": 7.7, "3 eV": 6.6, "5 eV": 13}, "plasmonic_quality_−ε1/ε2_at_633_nm": 0.48, "colour_CIELAB": {"L*": 71, "a*": 4, "b*": 14, "C*": 15}, "sunlight_absorbed_by_an_opaque_piece_percent": 40, "daylight_through_a_10_nm_film_percent": 48, "width_of_hyperbolic_range_eV": 0.0, "absorption_of_a_small_sphere_in_water_um2_per_um3": {"400 to 700 nm": 26, "700 to 1350 nm": 6.9}, "mean_interband_ε2_from_800_to_2500_nm": 33}, "ground_state": {"method": "r²SCAN", "program": "dft", "energy_above_hull_meV_per_atom": 58, "magnetic_order": "none"}, "notes_on_the_results": {"notes": ["The free electrons' plasma energy is 4.20 eV (4.0 across c and 4.5 along c). The mean ε₁ first rises through zero at 2.44 eV, but with an ε₂ of 7.2 that is too damped to count as a plasmon. The lowest zero that is sharp, or has little loss, is the plasmon at 11.62 eV.", "Up to 8 eV, the mean ε₂ of the transitions between bands has a local peak of 13 at 5.0 eV. It is already over 1 at 0.3 eV, the lowest energy that is looked at, so no onset is given. A clear window, in which it stays under 1 just above the plasmon, is looked for only where the plasmon lies under 5 eV.", "At 633 nm, depending on the polarisation, it reflects 48% across c and 56% along c, a contrast of 8 points.", "Between 0.5 and 5 eV, a small sphere of it in water absorbs with its most prominent peak at 2.52 eV, where its cross-section for each volume is 29 μm² per μm³ and ε is −1.3 + 7.1i for the polarisation that absorbs most. By 5 eV that cross-section has risen further, to 39. The sphere's plasmon needs ε₁ near −3.5 and a small ε₂.", "From 2.30 eV to 2.63 eV, ε₁ is negative for one polarisation and positive for another, and that is the widest of several such stretches. But to count as hyperbolic it has to be larger in size than ε₂ in both, and no such range is 0.05 eV wide. Within that stretch it comes nearest at 2.51 eV, where ε is 1.3 + 6.8i across c and −1.3 + 7.2i along c."]}, "run_times": {"this_property": ["r²SCAN single point with independent-particle optics (8 atoms, 500 k-points, 139 bands, k·p interpolation between the k-points): 93 s on 4 vCPUs (AMD EPYC)."]}}